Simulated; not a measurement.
{"formula": "Ba2InSn3", "space_group": "Fmmm", "property": "relaxed structure and formation energy", "method": {"name": "r²SCAN", "program": "dft", "known_error": "On alloys and other crystals with few anions or none in our tests, it missed measured formation enthalpies by 0.05 eV per atom and volumes by 1.5% on average. Its competing phases and elements may have used any of our builds. Put on one zero, their energies agreed within 0.13 meV per atom in nine of ten, but about one magnetic run in fifty ended in another state."}, "notes": ["A learned potential took the relaxation's first steps, and DFT finished it. No distortion of lower symmetry was looked for, except any that an order of spins or orbitals brings, so the crystal may be unstable against one.", "The values with spin–orbit coupling rest on a further run, with no atom moved. All the others leave it out.", "The hull is built from a list of measured and predicted phases of these elements, in the same method. Most of those were relaxed by a learned potential and then loosely by DFT, which in a few left the potential's cell as it was.", "The states at the Fermi level are averaged over about 0.1 eV.", "A label such as Ba1 counts that element's sites, in the structure's order.", "The formation energy is relative to bcc Ba, tetragonal In and grey Sn.", "r²SCAN puts grey tin, the reference for Sn, about 0.1 eV per atom too far below white tin, the metal (against the real difference in Mehl et al., arXiv:2010.07168). So a metal's formation energy can be about 0.1 eV too high for each Sn atom, as our fit to measured intermetallics also finds, with a wide scatter. That changes its energy above the hull only where elemental Sn is a competing phase."], "caution": "Some of these results are doubtful; see the notes after them.", "values": {"formation_energy_eV_per_atom": -0.61, "energy_above_hull_meV_per_atom": 89, "cohesive_energy_eV_per_atom": 3.32, "band_gap_eV": 0.0, "states_at_fermi_level_per_eV_per_atom": 0.58, "unenhanced_sommerfeld_coefficient_mJ_per_K2_per_mol_of_atoms": 1.38, "density_g_per_cm3": 5.75, "volume_Å3_per_atom": 35.87, "magnetic_order": "none", "formation_energy_with_spin_orbit_eV_per_atom": -0.613, "band_gap_with_spin_orbit_eV": 0.0, "states_at_fermi_level_with_spin_orbit_per_eV_per_atom": 0.59, "dimensions_of_bonding": 3, "is_polar": false, "nearest_neighbours_Å": {"In–Sn": 2.82, "Ba–Sn": 3.68}, "neighbours": {"Ba1": "8 Sn (4 at 3.72 and 4 at 3.86 Å) and 4 In at 3.86 Å", "Ba2": "10 Sn (2 at 3.68, 4 at 3.86 and 4 at 3.88 Å) and 2 In at 3.78 Å", "In": "3 Sn (2 at 2.82 and 1 at 2.84 Å) and 6 Ba (2 at 3.78 and 4 at 3.86 Å)", "Sn1": "1 In at 2.84 Å, 2 Sn at 2.94 Å and 6 Ba (2 at 3.68 and 4 at 3.86 Å)", "Sn2": "1 In at 2.82 Å, 2 Sn at 2.86 and 2.94 Å and 6 Ba (2 at 3.72, 2 at 3.86 and 2 at 3.88 Å)"}, "lowest_mixture_of_other_formulas": [{"formula": "BaSn2", "space_group": "P-3m1", "share_of_atoms": 0.5, "formation_energy_eV_per_atom": -0.696, "structure_is_from": "the Materials Project"}, {"formula": "BaInSn", "space_group": "P6_3/mmc", "share_of_atoms": 0.5, "formation_energy_eV_per_atom": -0.702, "structure_is_from": "OQMD"}], "energy_above_that_mixture_meV_per_atom": 89}, "structure": {"cell": {"a": 10.066, "b": 10.26, "c": 16.671}, "sites": [["Ba", "8f", 0.25, 0.25, 0.25], ["Ba", "8g", 0.2422, 0, 0], ["In", "8i", 0, 0, 0.3353], ["Sn", "8i", 0, 0, 0.165], ["Sn", "16m", 0, 0.2435, 0.4143]], "relaxed_in": "r²SCAN", "before_relaxation": {"source": "a calculated one from the Alexandria database", "space_group": "Fmmm", "cell": {"a": 9.903, "b": 10.204, "c": 17.184}, "sites": [["Ba", "8f", 0.25, 0.25, 0.25], ["Ba", "8g", 0.2427, 0, 0], ["In", "8i", 0, 0, 0.3345], ["Sn", "8i", 0, 0, 0.1668], ["Sn", "16m", 0, 0.2454, 0.4157]]}}, "notes_on_the_results": {"notes": ["Another structure of this formula, one from Alexandria in space group Cm, lies 63 meV per atom below the crystal. That structure has a formation energy of −0.673 eV per atom and 35.8 Å³ per atom, and is listed with 6 atoms in its primitive cell. On its own mesh of k-points, that structure's gap is zero in r²SCAN.", "No moments survive from a start with parallel spins."]}, "run_times": {"relaxation_and_ground_state": ["The learned potential PET-MAD, first guess at the structure, which DFT may not use (12 atoms): 18 s on 4 vCPUs (AMD EPYC).", "r²SCAN single point, 3 runs (12 atoms): from 16 s (75 k-points, light settings) to 37 s (32 k-points, spin-polarised) on 4 vCPUs (Intel Xeon), summing to 77 s.", "r²SCAN relaxation, 2 runs (12 atoms): 14 s (96 k-points, 8 steps) and 17 s (200 k-points, 5 steps) on 16 vCPUs.", "r²SCAN single point with band energies (12 atoms, 128 k-points, bands at 102 k-points): 22 s on 16 vCPUs (Intel Xeon).", "r²SCAN single point with density of states (12 atoms, 45 k-points, 360-point k-mesh for the density of states): 11 s on 16 vCPUs (Intel Xeon).", "r²SCAN+SOC single point with density of states (12 atoms, 45 k-points, 360-point k-mesh for the density of states): 46 s on 16 vCPUs (Intel Xeon).", "Together these used 36 vCPU-minutes."]}}